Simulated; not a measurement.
{"formula": "C19H16CrO3Si", "space_group": "P-1", "property": "relaxed structure and formation energy", "method": {"name": "r²SCAN+rVV10", "program": "dft", "known_error": "On molecular and organic crystals with hydrogen in our tests, none with a Hubbard U, it put 14 formation energies 0.1 eV per atom below their measured enthalpies, and made volumes 5% too small, on average. Its competing phases and elements may have used any of our builds. Put on one zero, their energies agreed within 0.13 meV per atom in nine of ten, but about one magnetic run in fifty ended in another state."}, "notes": ["The hull is built from a list of measured and predicted phases of these elements, in the same method. Most of those were relaxed by a learned potential and then loosely by DFT, which in a few left the potential's cell as it was.", "In our tests the cohesive energies of 22 transition metals missed by 0.4 eV per atom on average, and a compound carries its elements' errors in proportion.", "The formation energy leaves out zero-point energy, which matters with so much hydrogen.", "The cohesive energy is relative to free atoms, and not to free molecules.", "An organic compound can lie far above the hull and still keep, since its bonds change only over high barriers.", "The groups are judged by their atoms' distances, and leave out bonds to metals.", "A label such as H1 counts that element's sites, in the structure's order.", "Our list of phases has no other structure of this formula, so none was compared.", "In a crystal of molecules, the gap in r²SCAN+rVV10 was typically 35 to 45% narrower than by G₀W₀ in our tests."], "values": {"formation_energy_eV_per_atom": -0.124, "energy_above_hull_meV_per_atom": 338, "cohesive_energy_eV_per_atom": 5.15, "band_gap_eV": 3.01, "gap_is_direct": false, "least_direct_gap_eV": 3.02, "density_g_per_cm3": 1.46, "volume_Å3_per_atom": 10.58, "magnetic_order": "none", "covalent_groups_of_non_metals_per_formula_unit": {"C16H16Si": 1, "CO": 3}, "dimensions_of_bonding": 0, "is_polar": false, "nearest_neighbours_Å": {"H–C": 1.08, "C–O": 1.16, "C–C": 1.22, "Cr–C": 1.82, "Si–C": 1.82}, "neighbours": {"Cr": "9 C (3 at 1.82 and 6 at 2.20 to 2.24 Å)", "H1, H2, H3, H4, H5, H6, H7, H8, H9, H10, H11, H12, H13, H14, H15 and H16": "1 C at 1.08 to 1.09 Å", "Si": "4 C (1 at 1.82, 2 at 1.86 and 1 at 1.88 Å) [SiC₄ tetrahedron]", "C1, C2, C4, C8 and C12": "1 H at 1.08 Å and 2 C at 1.39 to 1.40 Å (C–C–C 120°)", "C3, C5 and C6": "1 O at 1.16 Å and 1 Cr at 1.82 Å (O–C–Cr 179°)", "C7": "3 C (2 at 1.40 and 1 at 1.42 Å)", "C9 and C15": "3 H at 1.09 Å and 1 Si at 1.86 Å", "C10": "2 C at 1.22 and 1.42 Å (179° apart)", "C11, C13, C14, C17 and C18": "1 H at 1.08 Å, 2 C at 1.40 to 1.42 Å (C–C–C 119 to 122°) and 1 Cr at 2.20 to 2.23 Å", "C16": "1 C at 1.22 Å and 1 Si at 1.82 Å (C–C–Si 177°)", "C19": "2 C at 1.41 and 1.42 Å (117° apart), 1 Si at 1.88 Å and 1 Cr at 2.24 Å", "O1, O2 and O3": "1 C at 1.16 Å"}, "shortest_distances_of_other_pairs_Å": {"Cr–Si": 3.74}, "lowest_mixture_of_other_formulas": [{"formula": "CH4", "space_group": "I-43m", "share_of_atoms": 0.5, "formation_energy_eV_per_atom": -0.258, "structure_is_from": "the Materials Project"}, {"formula": "C", "share_of_atoms": 0.369}, {"formula": "SiO2", "space_group": "P3_221", "share_of_atoms": 0.075, "formation_energy_eV_per_atom": -3.055, "structure_is_from": "the Materials Project"}, {"formula": "Cr2O3", "space_group": "R-3c", "share_of_atoms": 0.042, "formation_energy_eV_per_atom": -2.488, "structure_is_from": "the Materials Project"}, {"formula": "Cr3C2", "space_group": "Pnma", "share_of_atoms": 0.014, "formation_energy_eV_per_atom": -0.038, "structure_is_from": "the Materials Project"}], "energy_above_that_mixture_meV_per_atom": 338}, "structure": {"cell": {"a": 6.307, "b": 11.32, "c": 12.408, "alpha": 101.72, "beta": 101.37, "gamma": 92.93}, "sites": [["Cr", "2i", 0.083, 0.2391, 0.0433], ["H", "2i", 0.0242, 0.9749, 0.294], ["H", "2i", 0.072, 0.6812, 0.4652], ["H", "2i", 0.211, 0.8004, 0.3425], ["H", "2i", 0.1543, 0.6465, 0.6593], ["H", "2i", 0.1512, 0.5053, 0.699], ["H", "2i", 0.1836, 0.5535, 0.2558], ["H", "2i", 0.1853, 0.5129, 0.5623], ["H", "2i", 0.2651, 0.0977, 0.8547], ["H", "2i", 0.2961, 0.3214, 0.8719], ["H", "2i", 0.315, 0.9761, 0.6424], ["H", "2i", 0.3134, 0.0121, 0.0258], ["H", "2i", 0.384, 0.6201, 0.3779], ["H", "2i", 0.3798, 0.458, 0.0605], ["H", "2i", 0.4381, 0.6165, 0.2435], ["H", "2i", 0.3955, 0.149, 0.2149], ["H", "2i", 0.4593, 0.0981, 0.5227], ["Si", "2i", 0.4742, 0.4183, 0.2978], ["C", "2i", 0.0123, 0.2441, 0.5588], ["C", "2i", 0.0655, 0.8231, 0.3731], ["C", "2i", 0.0577, 0.8261, 0.8646], ["C", "2i", 0.0413, 0.0794, 0.6556], ["C", "2i", 0.0596, 0.626, 0.9305], ["C", "2i", 0.1358, 0.8248, 0.0775], ["C", "2i", 0.2017, 0.2151, 0.5198], ["C", "2i", 0.2312, 0.0515, 0.6191], ["C", "2i", 0.2255, 0.56, 0.6509], ["C", "2i", 0.2828, 0.2814, 0.4488], ["C", "2i", 0.307, 0.1576, 0.937], ["C", "2i", 0.3119, 0.119, 0.552], ["C", "2i", 0.3276, 0.2841, 0.9466], ["C", "2i", 0.3361, 0.1089, 0.0336], ["C", "2i", 0.3575, 0.5652, 0.2923], ["C", "2i", 0.3558, 0.3385, 0.3888], ["C", "2i", 0.374, 0.3611, 0.0542], ["C", "2i", 0.3824, 0.1875, 0.1409], ["C", "2i", 0.407, 0.3148, 0.154], ["O", "2i", 0.1434, 0.8682, 0.8047], ["O", "2i", 0.1492, 0.5392, 0.9134], ["O", "2i", 0.2735, 0.8663, 0.1553]], "relaxed_in": "r²SCAN+rVV10", "before_relaxation": {"source": "a measured one from the Crystallography Open Database", "space_group": "P-1", "cell": {"a": 6.499, "b": 11.707, "c": 12.543, "alpha": 100.5, "beta": 102.43, "gamma": 92.21}, "sites": [["Cr", "2i", 0.0892, 0.2386, 0.0443], ["H", "2i", 0.0003, 0.9644, 0.3024], ["H", "2i", 0.0458, 0.6944, 0.464], ["H", "2i", 0.173, 0.8038, 0.3505], ["H", "2i", 0.1799, 0.6361, 0.6587], ["H", "2i", 0.1859, 0.5148, 0.7005], ["H", "2i", 0.1883, 0.539, 0.2631], ["H", "2i", 0.2074, 0.5189, 0.5765], ["H", "2i", 0.2799, 0.1102, 0.8729], ["H", "2i", 0.3101, 0.3137, 0.8845], ["H", "2i", 0.3111, 0.9907, 0.6417], ["H", "2i", 0.332, 0.0318, 0.0356], ["H", "2i", 0.3735, 0.6038, 0.3645], ["H", "2i", 0.3776, 0.4394, 0.0593], ["H", "2i", 0.3986, 0.5944, 0.2391], ["H", "2i", 0.3997, 0.1579, 0.2099], ["H", "2i", 0.4445, 0.1014, 0.5301], ["Si", "2i", 0.4651, 0.4138, 0.2963], ["C", "2i", 0.0267, 0.2414, 0.5569], ["C", "2i", 0.0494, 0.8238, 0.3761], ["C", "2i", 0.0517, 0.8273, 0.8657], ["C", "2i", 0.0547, 0.0818, 0.6536], ["C", "2i", 0.059, 0.6306, 0.9331], ["C", "2i", 0.127, 0.823, 0.0765], ["C", "2i", 0.2108, 0.213, 0.5197], ["C", "2i", 0.2385, 0.0544, 0.6196], ["C", "2i", 0.2423, 0.561, 0.654], ["C", "2i", 0.2896, 0.2797, 0.4479], ["C", "2i", 0.3112, 0.1608, 0.9437], ["C", "2i", 0.3176, 0.1201, 0.5529], ["C", "2i", 0.3275, 0.2825, 0.9504], ["C", "2i", 0.3405, 0.1138, 0.0403], ["C", "2i", 0.3417, 0.5545, 0.29], ["C", "2i", 0.3575, 0.3345, 0.3886], ["C", "2i", 0.3699, 0.3575, 0.0553], ["C", "2i", 0.3829, 0.19, 0.1445], ["C", "2i", 0.4014, 0.313, 0.1557], ["O", "2i", 0.1392, 0.8691, 0.8084], ["O", "2i", 0.1526, 0.5484, 0.9189], ["O", "2i", 0.2628, 0.8622, 0.1529]]}}, "measured": ["Measured at 173 K: a = 6.499 Å, b = 11.707 Å, c = 12.543 Å, α = 100.50°, β = 102.43° and γ = 92.21° (Hoffmann et al., Organometallics, 2013; COD 4081247). The relaxed volume is 7.3% smaller. In the measured cell, the relaxed fractional coordinates put every atom but H within 0.16 Å of its measured place, and every H within 0.35 Å. A measured place of H is often rough, above all where it was found with X-rays, which hardly see H and put it too near the atom that it is bonded to."], "notes_on_the_results": {"notes": ["DFT reaches this structure both by itself and after a learned potential has taken the relaxation's first steps. No distortion of lower symmetry was looked for, except any that an order of spins or orbitals brings, so the crystal may be unstable against one.", "Its volume ends 7% smaller than in the measured structure from which it began. The calculation leaves out thermal and zero-point expansion.", "The strongest bonds, judged by their lengths, form separate CrH₁₆SiC₁₉O₃ groups, and the shortest contact between those is H–H at 2.29 Å. Between atoms other than H it is C–O at 3.06 Å.", "The formation energy is relative to antiferromagnetic bcc Cr, H₂ molecules, diamond Si, graphite and O₂ molecules.", "No moments survive from a start with parallel spins.", "The band gap is indirect, from the zone-boundary point k = (0, 0.5, −0.5) to the zone-boundary point k = (0.5, 0, 0). The least direct gap lies at the zone-boundary point k = (0, 0.5, 0). Here k is in the reciprocal axes of the conventional cell."]}, "run_times": {"relaxation_and_ground_state": ["The learned potential PET-OMat, first guess at the structure, which DFT may not use (80 atoms): 33 s on 4 vCPUs (AMD EPYC).", "r²SCAN+rVV10 single point, 2 runs (80 atoms, 12 k-points, spin-polarised): 17 to 37 s each on 16 vCPUs (Intel Xeon).", "r²SCAN+rVV10 relaxation, 5 runs (80 atoms): from 9 s (16 k-points, 2 steps) to 55 s (12 k-points, 14 steps) on 16 vCPUs, summing to 2.1 min.", "r²SCAN+rVV10 single point with band energies, 3 runs (80 atoms, 16 k-points): from 16 s (bands at 15 k-points) to 41 s (bands at 76 k-points) on 16 vCPUs, summing to 88 s.", "Together these used 73 vCPU-minutes."]}}